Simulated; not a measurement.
{"formula": "MgMnF5", "space_group": "P-1", "property": "electronic permittivity and Born charges", "method": {"name": "HSE06 perturbation theory, with the ions held, on the structure from r²SCAN+U (U = 1.7 eV on Mn), in its magnetic order", "program": "dft", "known_error": "In our tests of HSE06 on 15 magnetic insulators, beside four in which it gave no value or didn't finish, the electronic permittivity was typically 6% from the measured one, and no crystal's mean error was much over 10%, except in two compounds of Eu, whose values were 20 and 51% too high."}, "notes": ["The indices and the reflectance, at normal incidence, hold well below the gap and above the vibrations, and the polarisability is by Clausius and Mossotti's relation. A single permittivity is a mean over directions, and the single index and the reflectance follow from the mean electronic permittivity. The principal indices are listed lowest first, and the birefringence is their spread.", "Tensors have x along a and y in the plane of a and b, and a Born tensor is that of the atom at its site's listed position, with a row for each direction of the field. An element's sites are numbered in the structure's order.", "The structure's stability wasn't tested in HSE06.", "The remaining notes are on the crystal's structure and ground state.", "In our tests on five chlorides and bromides, the gap in r²SCAN with a U was up to 1.5 eV too narrow. We have tested no fluoride, whose gap may be several eV too narrow.", "r²SCAN+U can choose the wrong magnetic order, or give one to a crystal that really has none."], "caution": "The crystal's structure or ground state is in some doubt; see the notes after the results.", "values": {"electronic_permittivity": 2.16, "refractive_index": 1.47, "principal_refractive_indices": [1.429, 1.487, 1.491], "birefringence": 0.062, "reflectance_below_the_gap": 0.036, "electronic_polarisability_Å3_per_formula_unit": 5.79, "electronic_permittivity_tensor": [[2.21, 0.02, 0.04], [0.02, 2.17, -0.07], [0.04, -0.07, 2.1]], "born_charges_e": [{"site": "Mg", "mean": 2.31, "tensor": [[2.44, 0.04, -0.01], [0, 2.38, -0.19], [0.15, -0.16, 2.11]]}, {"site": "Mn1", "mean": 3.1, "tensor": [[3.3, 0.02, 0.1], [-0.07, 3.16, -0.13], [0.05, -0.23, 2.83]]}, {"site": "Mn2", "mean": 3.07, "tensor": [[3.1, -0.02, 0.19], [0.08, 3.01, -0.24], [0.13, -0.18, 3.1]]}, {"site": "F1", "mean": -1.12, "tensor": [[-0.88, -0.07, 0.3], [-0.08, -1.07, -0.29], [0.3, -0.27, -1.41]]}, {"site": "F2", "mean": -1.06, "tensor": [[-1.15, 0.46, -0.45], [0.43, -0.97, 0.38], [-0.49, 0.39, -1.05]]}, {"site": "F3", "mean": -1.06, "tensor": [[-1.44, 0.49, -0.39], [0.53, -0.92, 0.29], [-0.4, 0.28, -0.82]]}, {"site": "F4", "mean": -1.1, "tensor": [[-0.9, -0.43, 0.06], [-0.45, -1.49, -0.19], [0.02, -0.23, -0.9]]}, {"site": "F5", "mean": -1.05, "tensor": [[-1.26, -0.49, 0.35], [-0.44, -1.01, 0.19], [0.33, 0.2, -0.89]]}]}, "structure": {"cell": {"a": 5.082, "b": 5.361, "c": 7.261, "alpha": 106.23, "beta": 97.05, "gamma": 109.43}, "sites": [["Mg", "2i", 0.4671, 0.2563, 0.7787], ["Mn", "1a", 0, 0, 0], ["Mn", "1g", 0, 0.5, 0.5], ["F", "2i", 0.1342, 0.8994, 0.7337], ["F", "2i", 0.1958, 0.3894, 0.6682], ["F", "2i", 0.2588, 0.8797, 0.11], ["F", "2i", 0.3012, 0.3429, 0.0405], ["F", "2i", 0.3343, 0.6798, 0.4276]], "relaxed_in": "r²SCAN+U (U = 1.7 eV on Mn)", "starting_structure": "a calculated one from the Materials Project"}, "ground_state": {"method": "r²SCAN+U", "program": "dft", "energy_above_hull_meV_per_atom": 34, "magnetic_order": "ferrimagnetic"}, "notes_on_the_results": {"notes": ["The remaining notes are on the crystal's structure and ground state.", "Learned potentials relaxed some other structures of this formula and put them higher, and DFT didn't calculate them, so one may still be lower.", "Its opposed Mn moments are equal, as in an antiferromagnet, and it counts as ferrimagnetic only because no symmetry relates their sites."]}, "run_times": {"this_property": ["HSE06 single point (14 atoms, 36 k-points, spin-polarised): 2.1 min on 16 vCPUs (Intel Xeon).", "HSE06 DFPT permittivity and Born charges with their ground state (14 atoms, 36 k-points, spin-polarised): 4.2 min on 32 vCPUs (AMD EPYC).", "Together these used 2.8 vCPU-hours."]}}